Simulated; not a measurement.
{"formula": "V2CoNi9", "space_group": "P4/mmm", "property": "relaxed structure and formation energy", "method": {"name": "r²SCAN", "program": "dft", "known_error": "On magnetic metals in our tests, it missed measured formation enthalpies by 0.08 eV per atom and volumes by 2% on average. Its competing phases and elements may have used any of our builds. Put on one zero, their energies agreed within 0.13 meV per atom in nine of ten, but about one magnetic run in fifty ended in another state."}, "notes": ["A learned potential took the relaxation's first steps, and DFT finished it. No distortion of lower symmetry was looked for, except any that an order of spins or orbitals brings, so the crystal may be unstable against one.", "The hull is built from a list of measured and predicted phases of these elements, in the same method. Most of those were relaxed by a learned potential and then loosely by DFT, which in a few left the potential's cell as it was.", "In our tests the cohesive energies of 22 transition metals missed by 0.4 eV per atom on average, and a compound carries its elements' errors in proportion.", "The states at the Fermi level are averaged over about 0.1 eV.", "A label such as Ni1 counts that element's sites, in the structure's order.", "The formation energy is relative to bcc V, ferromagnetic fcc Co (lower in r²SCAN than its usual form) and ferromagnetic fcc Ni.", "Our list of phases has no other structure of this formula, so none was compared.", "r²SCAN puts the magnetic metals Cr, Fe and Co too low in energy beside many of their compounds, so one that has been made can seem unstable, most of all where that element is among its competing phases. In our tests, the formation energies of CoSb, Co₂P, Zr₂Co, HfCo₂, FeGe, FeSi and Cr₃Si lay about 0.1 to 0.2 eV per atom above measured ones, but those of Pt's alloys with Cr or Fe (CrPt₃, FePt, FePt₃ and Fe₃Pt) lay about as far below.", "r²SCAN can give a metal moments that are too large, or that the real one lacks, and can choose the wrong order."], "caution": "Some of these results are doubtful; see the notes after them.", "values": {"formation_energy_eV_per_atom": -0.113, "energy_above_hull_meV_per_atom": 40, "cohesive_energy_eV_per_atom": 4.78, "band_gap_eV": 0.0, "states_at_fermi_level_per_eV_per_atom": 0.41, "unenhanced_sommerfeld_coefficient_mJ_per_K2_per_mol_of_atoms": 0.96, "density_g_per_cm3": 8.82, "volume_Å3_per_atom": 10.81, "magnetic_order": "antiferromagnetic", "kind_of_order_is_decided_in_this_method": true, "net_moment_μB_per_formula_unit": 0.0, "dimensions_of_bonding": 3, "is_polar": false, "nearest_neighbours_Å": {"V–Ni": 2.41, "Ni–Ni": 2.46, "Co–Ni": 2.49}, "neighbours": {"V": "12 Ni (4 at 2.41, 4 at 2.49 and 4 at 2.53 Å) [cuboctahedron]", "Co": "12 Ni (4 at 2.49 and 8 at 2.50 Å) [cuboctahedron]", "Ni1": "4 Co at 2.49 Å and 8 Ni at 2.50 Å [cuboctahedron]", "Ni2": "8 Ni (4 at 2.46 and 4 at 2.49 Å) and 4 V at 2.53 Å [cuboctahedron]", "Ni3": "8 Ni (4 at 2.46 and 4 at 2.48 Å) and 4 V at 2.49 Å [cuboctahedron]", "Ni4": "2 V at 2.41 Å, 8 Ni (2 at 2.48, 4 at 2.49 and 2 at 2.50 Å) and 2 Co at 2.50 Å [cuboctahedron]"}, "shortest_distances_of_other_pairs_Å": {"V–Co": 3.44, "V–V": 3.51, "Co–Co": 3.51}, "lowest_mixture_of_other_formulas": [{"formula": "VNi3", "space_group": "I4/mmm", "share_of_atoms": 0.667, "formation_energy_eV_per_atom": -0.223, "structure_is_from": "the Materials Project"}, {"formula": "CoNi8", "space_group": "I4/mmm", "share_of_atoms": 0.214, "formation_energy_eV_per_atom": -0.007, "structure_is_from": "Alexandria"}, {"formula": "CoNi", "space_group": "Pmma", "share_of_atoms": 0.119, "formation_energy_eV_per_atom": -0.024, "structure_is_from": "our own calculations"}], "energy_above_that_mixture_meV_per_atom": 40}, "structure": {"cell": {"a": 3.515, "c": 10.504}, "sites": [["V", "2g", 0, 0, 0.3271], ["Co", "1a", 0, 0, 0], ["Ni", "1c", 0.5, 0.5, 0], ["Ni", "2e", 0, 0.5, 0.5], ["Ni", "2h", 0.5, 0.5, 0.3356], ["Ni", "4i", 0, 0.5, 0.1697]], "relaxed_in": "r²SCAN", "before_relaxation": {"source": "a calculated one from the Alexandria database", "space_group": "P4/mmm", "cell": {"a": 3.549, "c": 10.62}, "sites": [["V", "2g", 0, 0, 0.3273], ["Co", "1a", 0, 0, 0], ["Ni", "1c", 0.5, 0.5, 0], ["Ni", "2e", 0, 0.5, 0.5], ["Ni", "2h", 0.5, 0.5, 0.3346], ["Ni", "4i", 0, 0.5, 0.1681]]}}, "notes_on_the_results": {"notes": ["In its magnetic order, a distortion shifts atoms by up to 0.01 Å, which is averaged out in the structure that is given."]}, "run_times": {"relaxation_and_ground_state": ["The learned potential PET-OMat, first guess at the structure, which DFT may not use (12 atoms): 9 s on 4 vCPUs (AMD EPYC).", "r²SCAN single point, 7 runs (12 atoms): from 7 s (384 k-points, light settings) to 49 s (512 k-points, spin-polarised, light settings) on 4 vCPUs, summing to 2.9 min.", "r²SCAN single point, 10 runs (spin-polarised): from 12 s (12 atoms, 726 k-points) to 2.1 min (48 atoms, 192 k-points) on 16 vCPUs, summing to 7.0 min.", "r²SCAN relaxation, 5 runs (spin-polarised): from 9 s (12 atoms, 288 k-points, 5 steps) to 1.9 min (48 atoms, 72 k-points, 5 steps) on 16 vCPUs (AMD EPYC), summing to 3.5 min.", "r²SCAN single point (24 atoms, 192 k-points, spin-polarised, light settings): 30 s on 16 vCPUs (AMD EPYC).", "r²SCAN single point with band energies (48 atoms, 192 k-points, bands at 91 k-points, spin-polarised): 4.5 min on 16 vCPUs (AMD EPYC).", "Together these used 4.3 vCPU-hours."]}}